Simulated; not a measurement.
{"formula": "Zr2BCl2", "space_group": "R-3m", "property": "plasma frequency and Fermi velocity", "method": {"name": "r²SCAN+rVV10", "program": "The DFT code and BoltzTraP2 26.3.1", "known_error": "In our tests on 28 metals, its plasma frequencies missed the measured ones by 13% in the median and were mostly too high, most of all in the magnets Fe and FeSn, at 1.7 and 2.6 times the measured."}, "notes": ["BoltzTraP2 interpolated the bands from 1909 irreducible k-points. The sums over the Fermi surface are at 300 K, without spin–orbit coupling. The plasma frequency is Drude's, unscreened. All electrons are taken to have one mean free path λ, which isn't calculated. Correlations that make electrons heavier are left out."], "structure": {"cell": {"a": 3.501, "c": 27.117}, "sites": [["Zr", "6c", 0, 0, 0.3807], ["B", "3a", 0, 0, 0], ["Cl", "6c", 0, 0, 0.2221]], "relaxed_in": "r²SCAN+rVV10", "starting_structure": "a calculated one from the Alexandria database"}, "values": {"plasma_frequency_eV": 3.83, "rms_fermi_velocity_1e5_m_per_s": 6.87, "resistivity_times_mean_free_path_1e-16_ohm_m2": 23.1, "lowest_plasma_frequency_eV": 0.4, "highest_plasma_frequency_eV": 4.68, "resistivity_times_mean_free_path_along_best_axis_1e-16_ohm_m2": 15.5, "resistivity_times_mean_free_path_along_worst_axis_1e-16_ohm_m2": null}, "ground_state": {"method": "r²SCAN+rVV10", "program": "dft", "energy_above_hull_meV_per_atom": 0, "magnetic_order": "none"}, "notes_on_the_results": {"notes": ["The plasma frequency is 4.68 eV in the ab plane and 0.40 along c, with a root mean square of 3.83. On their own k-mesh, these sums have 0.23 states per eV and atom at the Fermi level.", "The resistivity times λ is 15.5 × 10⁻¹⁶ Ω m² in the ab plane and 2300 along c, with a harmonic mean of 23.1. A product of over 999 isn't given as a value, since it is only rough, and the k-mesh's noise can make it far too low."]}, "run_times": {"this_property": ["r²SCAN+rVV10 single point with band energies (5 atoms, 578 k-points, bands at 88 k-points): 12 s on 4 vCPUs (Intel Xeon).", "r²SCAN+rVV10 single point with band energies, 6 runs (5 atoms, 578 k-points): from 6 s (bands at 320 k-points) to 35 s (bands at 1,909 k-points) on 16 vCPUs (Intel Xeon), summing to 82 s.", "BoltzTraP2, band interpolation and Boltzmann transport, 4 runs (5 atoms, 1 band): from 4 s (88 irreducible k-points) to 20 s (1,909 irreducible k-points) on 4 vCPUs (Intel Xeon), summing to 32 s.", "Together these used 25 vCPU-minutes."]}}